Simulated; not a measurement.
{"formula": "CaLa2Te3", "space_group": "Immm", "property": "optical response and colour of a metal", "method": {"name": "r²SCAN+rVV10", "program": "dft", "known_error": "In our tests on 21 metals, its reflectance near 633 nm missed the measured one by 4 percentage points in the median, but by 19 to 28 in copper, TiN and AuAl₂, and in an earlier test by 38 in VN."}, "notes": ["The spectrum is that of independent particles, without local fields or spin–orbit coupling. The free electrons' damping isn't calculated, but taken as 0.1 eV. The transitions between bands are smeared by 0.1 eV, and their lifetimes, which would smooth peaks and dips, are left out.", "A reflectance is a flat surface's at normal incidence, and the colour is that of its mirror reflection in daylight. They and ε are means over polarisations. The film is free-standing and has that mean ε, and the sunlight is AM1.5G. The sphere is far smaller than the wavelength, and a value for a range is a mean over photon energy. The dip is the lowest clear local minimum from 390 to 750 nm, and its place is only rough.", "r²SCAN+rVV10 misplaces the f levels of La, so the transitions from or to them are unreliable.", "The lowest plasmon is taken as the first energy at which ε₁ rises through zero with an ε₂ under 2, or under 5 if that zero is sharp. The strongest peak of energy loss can lie far higher. Over 8 eV ε₁ often grazes zero, so the plasmon can be many eV wide, and another zero could have counted. Its energy hasn't been tested against measurement."], "caution": "The crystal's structure or ground state is in some doubt; see the notes after the results.", "values": {"unscreened_plasma_energy_of_free_electrons_eV": 3.81, "least_unscreened_plasma_energy_over_polarisations_eV": 2.97, "polarisation_of_plasmon_and_onset": "along b", "lowest_plasmon_eV": 10.1, "interband_onset_eV": null, "reflectance_percent": {"450 nm": 17, "550 nm": 12, "633 nm": 18, "650 nm": 19}, "permittivity_at_633_nm": {"ε1": 1.6, "ε2": 3.3}, "dip_in_reflectance": {"wavelength_nm": 530, "reflectance_percent": 11}, "interband_ε2": {"0.5 eV": 30, "0.75 eV": 8.8, "1 eV": 2.9, "1.25 eV": 2.1, "1.5 eV": 2.3, "2 eV": 3.0, "3 eV": 2.1, "5 eV": 8.7}, "colour_CIELAB": {"L*": 43, "a*": 13, "b*": -8, "C*": 16}, "sunlight_absorbed_by_an_opaque_piece_percent": 62, "daylight_through_a_10_nm_film_percent": 78, "width_of_hyperbolic_range_eV": 0.0, "absorption_of_a_small_sphere_in_water_um2_per_um3": {"400 to 700 nm": 11, "700 to 1350 nm": 23}, "mean_interband_ε2_from_800_to_2500_nm": 7.7}, "structure": {"cell": {"a": 4.502, "b": 6.429, "c": 13.713}, "sites": [["Ca", "2a", 0, 0, 0], ["La", "4i", 0, 0, 0.332], ["Te", "2d", 0.5, 0, 0.5], ["Te", "4j", 0.5, 0, 0.1596]], "relaxed_in": "r²SCAN+rVV10", "starting_structure": "a calculated one from the Alexandria database"}, "ground_state": {"method": "r²SCAN+rVV10", "program": "dft", "energy_above_hull_meV_per_atom": 31, "magnetic_order": "none"}, "notes_on_the_results": {"notes": ["The free electrons' plasma energy is 3.81 eV (4.1 along a, 4.3 along b and 3.0 along c). The plasmon is given for light polarised along b, where the crystal conducts best. That polarisation's ε₁ first rises through zero at 1.49 eV, but with an ε₂ of 2.9 that is too damped to count as a plasmon. With such a loss a zero counts only if its width is under a fifth of its energy, and this one's width is 0.46 eV. The lowest zero that is sharp, or has little loss, is the plasmon at 10.10 eV.", "Up to 8 eV, the mean ε₂ of the transitions between bands has local peaks of 32 at 0.6 eV, 3.4 at 1.8 eV and 9.5 at 4.6 eV. For light polarised along b, the ε₂ of the transitions between bands is already over 1 at 0.3 eV, the lowest energy that is looked at, so no onset is given. A clear window, in which it stays under 1 just above the plasmon, is looked for only where the plasmon lies under 5 eV.", "Between 0.5 and 5 eV, a small sphere of it in water absorbs with its most prominent peak at 1.29 eV, where its cross-section for each volume is 50 μm² per μm³ and ε is −3.5 + 2.4i for the polarisation that absorbs most. The sphere's plasmon needs ε₁ near −3.5 and a small ε₂.", "From 6.14 eV to 6.29 eV, ε₁ is negative for one polarisation and positive for another, and that is the widest of several such stretches. But to count as hyperbolic it has to be larger in size than ε₂ in both, and no such range is 0.05 eV wide. Within that stretch it comes nearest at 6.23 eV, where ε is 0.21 + 8.1i along a, −0.36 + 7.7i along b and 0.55 + 9.6i along c.", "The remaining notes are on the crystal's structure and ground state.", "Another structure of this formula, one from OQMD in space group P-3m1, lies 15 meV per atom below the crystal."]}, "run_times": {"this_property": ["r²SCAN+rVV10 single point with independent-particle optics (6 atoms, 320 k-points, 160-point k-mesh for the optics, 125 bands, k·p interpolation between the k-points): 2.2 min on 4 vCPUs (Intel Xeon)."]}}